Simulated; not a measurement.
{"material": "amorphous Zn₇₇In₂₃ oxide", "family": "amorphous oxide semiconductors", "design": {"base": "Zn", "second": "In", "second_percent": 23, "third": null, "third_percent": 0, "fourth": null, "fourth_percent": 0}, "nominal_atomic_percent": {"In": 10.87, "O": 52.72, "Zn": 36.41}, "method": "One cell of this glass, which learned potentials quenched from the melt and DFT then relaxed. One cell's values scatter about the glass's. Springs kept the hot anions from pairing. So fast a quench leaves more disorder than a real glass has, and the composition may really crystallise or unmix. VASP then calculated the cells in r²SCAN+rVV10 at one k-point, without spin. A cell counts as relaxed if no force is over 0.15 eV/Å. A learned potential proposes how the ions follow a strain or a field, and directions in which it slides are pinned. That can leave one cell's modulus a fifth too high. The moduli are Voigt's averages, an upper bound. Neighbours are counted within 1.32 times the cation's usual distance to its three nearest anions, and their means are over the cations. The mean bond length averages each kind of bond's median. The formation energy is from the elements' crystals and molecules, whose runs had their own cutoff and k-meshes, with no correction. The electrons' responses are plain r²SCAN's. ε∞ is from our DFT code, by perturbation theory on a 3×3×3 mesh, with the cells as VASP had relaxed them. The ions' part of κ is VASP's, with Born charges from a finite field at one k-point. The spectrum is VASP's, of independent electrons on a 3×3×3 mesh, with the empty bands raised by HSE06's shift. Tauc's line is fitted where α is 30,000 to 200,000 per cm, and no gap is given where it ends well below the cells' lowest transitions. The index is at 633 nm, from our DFT code's ε∞, with that spectrum's dispersion.", "check_against_measurements": {"summary": "Against measurements on dense films and bulk glasses of oxides and oxynitrides, this method's mean error, and its root-mean-square error in a change, were: density 1% low and 5% (45 cases); Young's modulus 18% low and 21% (29 cases); index 1% high and 3% (34 cases); dielectric constant κ 3% low and 37% (76 cases); Tauc gap 13% low and 23% (31 cases, and 1 with no value). Over amorphous materials of all sorts, they were 1% high and 2% for 50 bond lengths, and 1% high and 13% for 53 coordination numbers. No formation energy or thermal conductivity was compared. Those cases had ε∞ from VASP's finite field at one k-point, so the index and κ with our DFT code's ε∞ haven't been compared with measurements.", "properties": {"density": {"bar": "met", "least_change_taken_as_resolved": "12%"}, "Young's modulus": {"bar": "missed, with an error in a change of 21% (23% among films), against a bar of 11% and 64% for predicting no change", "least_change_taken_as_resolved": "26%"}, "refractive index": {"bar": "missed, with an error in a change of 4.1% among films, against a bar of 3.5% and 19% for predicting no change", "least_change_taken_as_resolved": "7%"}, "dielectric constant κ": {"bar": "missed, with an error in a change of 37% (45% among films), against a bar of 15% and 90% for predicting no change", "least_change_taken_as_resolved": "57%"}, "mean bond length": {"bar": "missed, with an error in a change of 2.7% among films, against a bar of 2% and 22% for predicting no change", "least_change_taken_as_resolved": "4%"}, "mean coordination number": {"bar": "missed, with an error in a change of 13% (15% among films), against a bar of 10% and 69% for predicting no change", "least_change_taken_as_resolved": "17%"}}}, "atoms_in_the_cell": {"In": 12, "O": 55, "Zn": 37}, "density_g_per_cm3": 6.066, "youngs_modulus_gpa": 103.179, "mean_coordination": 4.367, "mean_bond_length_angstrom": 2.03, "formation_energy_ev_per_atom": -1.612, "static_dielectric_constant": 13.516, "refractive_index": 2.234, "bulk_modulus_gpa": 109.815, "shear_modulus_gpa": 38.402, "electronic_dielectric_constant": 4.53, "hse06_gap_between_levels_at_gamma_ev": 2.171, "failures": [], "structure_from_the_learned_potential": {"cubic_cell_side_angstrom": 10.895, "positions_angstrom": {"In": [[1.948, 0.866, 0.153], [4.103, 3.496, 3.648], [0.575, 6.494, 0.301], [4.513, 0.086, 1.547], [7.324, 0.014, 7.166], [9.908, 9.294, 2.71], [8.165, 8.077, 5.403], [8.047, 4.395, 10.791], [9.33, 0.997, 4.917], [0.719, 3.616, 5.585], [1.356, 1.147, 3.413], [8.585, 7.446, 8.621]], "O": [[6.822, 4.889, 6.469], [2.373, 7.167, 8.809], [2.495, 7.429, 0.638], [0.838, 5.63, 4.891], [6.426, 3.215, 9.861], [10.499, 2.54, 4.112], [6.367, 0.143, 0.506], [3.01, 4.867, 2.356], [3.513, 10.281, 10.564], [2.465, 7.916, 3.531], [0.013, 8.426, 1.094], [2.628, 10.817, 4.839], [7.511, 1.041, 3.396], [5.037, 9.853, 3.244], [4.484, 5.15, 10.726], [3.333, 2.109, 9.97], [0.879, 2.198, 1.432], [10.195, 9.183, 8.825], [2.76, 0.512, 7.565], [8.52, 0.854, 8.757], [1.883, 3.677, 7.363], [7.906, 1.953, 6.278], [9.607, 0.099, 0.942], [4.722, 2.59, 5.674], [8.161, 10.145, 5.29], [4.784, 2.221, 1.831], [6.662, 7.05, 4.316], [2.363, 10.743, 1.978], [6.218, 3.872, 3.633], [10.069, 3.986, 7.084], [5.493, 7.476, 1.167], [7.309, 5.867, 9.37], [10.752, 10.683, 3.88], [5.904, 0.093, 8.757], [0.538, 1.189, 9.585], [8.927, 4.863, 4.16], [3.879, 5.19, 5.014], [7.327, 8.641, 7.355], [4.379, 5.208, 7.912], [1.463, 4.71, 10.298], [7.953, 5.76, 1.471], [5.086, 8.234, 9.194], [9.557, 3.377, 9.756], [10.756, 0.817, 6.59], [7.853, 9.001, 2.372], [10.389, 6.459, 9.366], [7.982, 8.572, 10.347], [10.872, 5.127, 1.828], [5.474, 10.539, 6.089], [2.263, 2.766, 4.32], [9.9, 7.761, 4.127], [9.364, 6.879, 6.675], [4.388, 7.888, 5.943], [8.439, 2.871, 1.376], [1.318, 8.505, 6.64]], "Zn": [[5.382, 8.859, 7.303], [3.93, 6.262, 1.372], [5.434, 6.141, 5.648], [6.587, 3.152, 5.496], [1.58, 3.993, 1.325], [10.041, 1.927, 0.201], [10.356, 6.008, 3.441], [1.358, 10.477, 6.286], [3.558, 9.145, 4.509], [3.329, 8.396, 10.058], [2.514, 6.066, 3.951], [6.756, 2.509, 2.352], [6.95, 1.367, 9.88], [8.761, 5.055, 6.113], [7.845, 0.035, 1.742], [3.907, 0.884, 5.974], [6.164, 4.575, 8.314], [1.861, 2.072, 8.373], [0.631, 7.905, 8.433], [9.622, 3.586, 2.739], [6.292, 9.523, 10.073], [4.064, 0.484, 8.972], [0.036, 4.543, 8.856], [5.997, 8.216, 2.891], [1.94, 8.791, 1.933], [3.043, 5.251, 9.312], [9.733, 9.512, 10.653], [9.075, 2.539, 7.893], [6.392, 10.732, 4.39], [0.21, 7.328, 5.659], [4.654, 3.217, 0.004], [7.624, 7.538, 1.017], [3.001, 7.427, 7.066], [7.299, 5.447, 3.269], [10.357, 0.13, 8.333], [3.664, 3.98, 6.598], [5.647, 6.605, 10.134]]}}, "structure_relaxed_by_dft": {"cubic_cell_side_angstrom": 10.859, "positions_angstrom": {"In": [[1.928, 0.847, 0.155], [4.086, 3.483, 3.639], [0.583, 6.462, 0.29], [4.485, 0.078, 1.548], [7.289, 0.007, 7.157], [9.897, 9.265, 2.691], [8.15, 8.054, 5.377], [8.034, 4.387, 10.733], [9.291, 1.006, 4.9], [0.708, 3.598, 5.579], [1.348, 1.144, 3.405], [8.565, 7.43, 8.583]], "O": [[6.814, 4.873, 6.449], [2.355, 7.116, 8.795], [2.492, 7.384, 0.658], [0.833, 5.602, 4.886], [6.412, 3.212, 9.816], [10.464, 2.53, 4.094], [6.34, 0.145, 0.524], [3.006, 4.845, 2.343], [3.498, 10.238, 10.536], [2.374, 7.903, 3.566], [0.009, 8.386, 1.069], [2.617, 10.802, 4.816], [7.493, 1.06, 3.404], [5.001, 9.82, 3.241], [4.482, 5.131, 10.676], [3.313, 2.095, 9.944], [0.871, 2.179, 1.436], [10.158, 9.149, 8.774], [2.735, 0.521, 7.541], [8.498, 0.827, 8.742], [1.874, 3.702, 7.366], [7.878, 1.947, 6.279], [9.598, 0.096, 0.964], [4.716, 2.592, 5.665], [8.143, 10.119, 5.29], [4.747, 2.208, 1.838], [6.645, 7.025, 4.303], [2.346, 10.699, 1.979], [6.186, 3.864, 3.613], [10.039, 3.974, 7.055], [5.477, 7.47, 1.159], [7.295, 5.853, 9.325], [10.716, 10.644, 3.888], [5.885, 0.112, 8.74], [0.526, 1.17, 9.56], [8.893, 4.834, 4.136], [3.867, 5.182, 4.983], [7.293, 8.598, 7.323], [4.365, 5.241, 7.859], [1.457, 4.67, 10.265], [7.903, 5.735, 1.444], [5.062, 8.212, 9.162], [9.529, 3.363, 9.706], [10.737, 0.872, 6.559], [7.832, 8.975, 2.385], [10.339, 6.427, 9.344], [7.956, 8.556, 10.309], [10.823, 5.093, 1.807], [5.449, 10.502, 6.075], [2.252, 2.766, 4.32], [9.872, 7.734, 4.102], [9.364, 6.873, 6.65], [4.367, 7.853, 5.911], [8.398, 2.849, 1.345], [1.351, 8.481, 6.619]], "Zn": [[5.343, 8.816, 7.28], [3.943, 6.228, 1.37], [5.425, 6.115, 5.641], [6.585, 3.14, 5.466], [1.585, 3.966, 1.316], [10.007, 1.918, 0.185], [10.325, 5.98, 3.422], [1.354, 10.445, 6.269], [3.523, 9.109, 4.528], [3.31, 8.355, 10.035], [2.496, 6.046, 3.921], [6.725, 2.509, 2.331], [6.943, 1.367, 9.871], [8.75, 5.055, 6.083], [7.824, 0.047, 1.751], [3.897, 0.891, 5.957], [6.141, 4.557, 8.276], [1.842, 2.084, 8.355], [0.629, 7.862, 8.385], [9.594, 3.555, 2.71], [6.263, 9.497, 10.05], [4.046, 0.472, 8.935], [0.046, 4.531, 8.805], [5.972, 8.194, 2.895], [1.936, 8.756, 1.93], [3.031, 5.214, 9.278], [9.706, 9.5, 10.601], [9.031, 2.536, 7.874], [6.366, 10.692, 4.374], [0.244, 7.333, 5.611], [4.637, 3.205, 0.005], [7.622, 7.527, 1.02], [3.008, 7.312, 7.047], [7.27, 5.434, 3.248], [10.329, 0.128, 8.281], [3.648, 3.977, 6.574], [5.645, 6.593, 10.096]]}}, "run_times": ["melt and quench on the learned potential PET-MAD-S 1.6 (97 atoms): 2,184 s on 16 vCPUs (Intel Xeon).", "r²SCAN response to a field in our DFT code, 4 runs (95 to 104 atoms): 27 to 38 s each on one H100."]}